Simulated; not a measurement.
{"formula": "Ca2Au4Ga3Al", "space_group": "P-4m2", "property": "orbital make-up of the electronic states", "method": {"name": "r²SCAN, with Löwdin's projections of the states", "program": "our DFT code", "known_error": "In our tests on 61 crystals, our DFT code and VASP agreed within 0.05 eV on a centre and 1 point on a share nine times in ten, but another choice of orbitals often changes a share by 10 to 60% of itself, and typically moves a centre by 0.1 eV, or by 0.3 for an early metal's d and 0.7 for a metal's p."}, "notes": ["Our DFT code projects the states on free atoms' orbitals, made orthogonal by Löwdin's method, and our own script averages over energy, so counts and shares are approximate.", "A shell's centre is the mean energy of the middle 80% of its filled states, over all its element's atoms, and its marks are the means around their 10% and 90% points. Its count includes its share of the bonds, so a formally empty shell has one too.", "Energies are from the Fermi level, and states are counted down to −12 eV, or −17 for Ga 4s, Ga 4p and Al 3p. A shell may have gaps between its marks, so its centre is a mean and needn't be a level. Weight in a distant band can pull a mark far out, and the centre too.", "Densities of states are of both spins, and are converged to about 5%, except beside narrow peaks and in dips. Those at the Fermi level are averaged over about 0.1 eV, so beside a steep edge they take in its tail.", "The rest of the states lies in shells that aren't named, such as most elements' outer s, or in no orbital, as between the atoms. Most metals' empty p shells aren't projected on, so their neighbours' counts and shares take in part of that weight.", "The empty d shell of Ca is projected on for the shares, and not for the counts.", "The d shell of Ca is wide enough to take in part of the neighbours' states, so its weight at the Fermi level can be too high.", "These states are calculated without spin–orbit coupling, which would split Au 5d."], "values": {"filled_shells": {"Au 5d": {"electrons_per_atom": 9.6, "centre_eV": -5.28, "lower_mark_eV": -6.4, "upper_mark_eV": -3.9}, "Ga 4s": {"electrons_per_atom": 1.4, "centre_eV": -6.58, "lower_mark_eV": -9.2, "upper_mark_eV": -1.5}, "Ga 4p": {"electrons_per_atom": 2.6, "centre_eV": -3.18, "lower_mark_eV": -6.7, "upper_mark_eV": -0.4}, "Al 3p": {"electrons_per_atom": 2.4, "centre_eV": -3.36, "lower_mark_eV": -7.8, "upper_mark_eV": -0.4}}, "states_at_the_fermi_level_per_eV_per_atom": 0.37, "mean_states_per_eV_per_atom_in_ranges_from_the_fermi_level": {"−1.5 to 0 eV": 0.4, "−0.3 to 0 eV": 0.4, "0 to 0.3 eV": 0.37, "0 to 1.5 eV": 0.33}, "shares_at_the_fermi_level_percent": {"Ga 4p": 41, "Ca 3d": 21, "Al 3p": 11, "Au 5d": 10, "Ga 4s": 4, "the rest": 13}, "states_at_the_fermi_level_per_eV_per_atom_of_its_element": {"Ca 3d": 0.39, "Au 5d": 0.095, "Ga 4s": 0.045, "Ga 4p": 0.51, "Al 3p": 0.43}}, "structure": {"cell": {"a": 4.349, "c": 10.681}, "sites": [["Ca", "2g", 0, 0.5, 0.2473], ["Au", "1a", 0, 0, 0], ["Au", "1b", 0.5, 0.5, 0], ["Au", "2g", 0, 0.5, 0.6325], ["Ga", "1c", 0.5, 0.5, 0.5], ["Ga", "2g", 0, 0.5, 0.8681], ["Al", "1d", 0, 0, 0.5]], "relaxed_in": "r²SCAN", "starting_structure": "a calculated one from the Alexandria database"}, "ground_state": {"method": "r²SCAN", "program": "our DFT code", "energy_above_hull_meV_per_atom": 2, "magnetic_order": "none"}, "notes_on_the_results": {"notes": ["Within 1.5 eV of the Fermi level the density of states, per eV and atom and averaged over about 0.1 eV, is highest (0.47) at −0.50 eV. Within 1.5 eV of the Fermi level it is lowest (0.26) at +1.25 eV."]}, "run_times": {"this_property": ["Our DFT code, r²SCAN single point with density of states, 2 runs (10 atoms, 256 k-points, 1,350-point k-mesh for the density of states): 23 to 30 s each on 16 vCPUs (AMD EPYC).", "Of these, the runs added for the analysis of the shells (methods run: r²SCAN) used 8.0 vCPU-minutes.", "Of these, the runs added for the analysis of the Fermi level (methods run: r²SCAN) used 6.1 vCPU-minutes.", "A calculation may also rest on runs that weren't added for it."]}}